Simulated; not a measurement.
{"formula": "TaB2", "space_group": "P6/mmm", "property": "relaxed structure and ground state", "method": {"name": "r²SCAN", "program": "ABINIT 10.8.3", "in_general": "The crystal is relaxed with density functional theory in ABINIT, a plane-wave PAW code, using r²SCAN, a meta-GGA functional, with spin. DFT starts from a learned potential's guess (PET-MAD or PET-OMat) where that lies near the starting structure, and from the starting structure too where the guess goes far. A few collinear magnetic orders are tried wherever a moment survives, and the relaxation keeps the starting symmetry unless such an order lowers it. All this is at 0 K, for perfectly ordered crystals, without zero-point energy, spin–orbit coupling, a Hubbard U or long-range dispersion forces. ABINIT's PAW files are the JTH set, which was made with PBE."}, "values": {"volume_Å3_per_atom": 9.13, "density_g_per_cm3": 12.28, "formation_energy_eV_per_atom": -0.677, "band_gap_eV": 0.0, "magnetic_order": "none"}, "structure": {"cell": {"a": 3.092, "c": 3.308}, "sites": [["Ta", "1a", 0, 0, 0], ["B", "2d", "1/3", "2/3", 0.5]], "relaxed_in": "r²SCAN", "starting_structure": "a measured one from the Crystallography Open Database", "before_relaxation": {"space_group": "P6/mmm", "cell": {"a": 3.098, "c": 3.24}, "sites": [["Ta", "1a", 0, 0, 0], ["B", "2d", "1/3", "2/3", 0.5]]}}, "measured": ["Measured at an unlisted temperature: a = 3.098 Å and c = 3.240 Å (Rieger et al., Monatshefte für Chemie - Chemical Monthly, 1965; COD 1510838). The relaxed volume is 1.7% larger."], "notes_on_the_results": {"notes": ["Relaxed TaB₂: space group P6/mmm, 3 atoms in the primitive cell, 9.13 Å³ per atom, 12.28 g/cm³", "Neighbours: Ta has 12 B at 2.43 Å and 8 Ta (6 at 3.09 and 2 at 3.31 Å). B has 3 B at 1.79 Å and 6 Ta at 2.43 Å.", "Formation energy: −0.677 eV per atom, from bcc Ta (space group Im-3m) and α-rhombohedral B (space group R-3m).", "Magnetism: no moments. No lower state came from starting with parallel spins.", "Band gap (r²SCAN): none, so it is a metal. The density of states at the Fermi level, averaged over about 0.1 eV, is 0.31 per eV per atom."]}, "run_times": {"this_calculation": ["ABINIT, r²SCAN single point, 3 runs (3 atoms, light settings): from 17 s (10×10×10 k-mesh) to 37 s (10×10×10 k-mesh, spin-polarised) on 16 vCPUs, summing to 78 s.", "The learned potential PET-OMat, finite-difference Hessian to precondition DFT's relaxation, 2 runs (3 atoms): 8 to 13 s each on 4 vCPUs (AMD EPYC).", "ABINIT, r²SCAN relaxation, 2 runs (3 atoms, 2 steps): 32 s (900 k-points) and 46 s (4,624 k-points) on 16 vCPUs.", "ABINIT, r²SCAN single point with band energies (3 atoms, 2,028 k-points, bands at 317 k-points): 39 s on 16 vCPUs (AMD EPYC).", "Together these used 53 vCPU-minutes."]}}